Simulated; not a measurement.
{"title": "Diffusion of Zr through Ta₂N, by Ta vacancies", "series": ["Guests in Ta₂N, on the Ta site", "Zr in conducting nitrides, on a metal's site"], "method": "Plane-wave PAW DFT in our DFT code, in a neutral periodic cell of the ideal crystal, of fixed size, at 0 K, with no zero-point energy or spin–orbit coupling. The learned potentials PET-MAD-S 1.6 and PET-OMat-S 1.0 proposed starting structures, and give none of the values. r²SCAN relaxed them with quicker settings: a 2×2×2 k-mesh, a smearing of 0.2 eV, coarser grids, larger cores for a host's late metals, and plane waves that fade out around 390 eV. r²SCAN's energies are single points at those structures, on a 6×6×6 mesh (interpolated from a coarser one) with that cutoff at 510 eV and a search for lower electronic and magnetic states, and are extrapolated from a smearing of 0.1 eV to none. PBEsol, RPBE and optB86b-vdW gave single points on the coarse mesh, with spin only where r²SCAN has moments and with those structures stretched to each one's own lattice, and take r²SCAN's correction for the mesh. Tantalum has 13 valence electrons.", "search": "As the barrier was high, each potential led a search of its own. In the one that is kept, the potential found 38 forms and tried 190 paths between them. Over both, r²SCAN made 40 relaxations, screened the saddles that could matter by single points, and made 38 climbing-image elastic bands, from bent starts. No saddle's vibrations were calculated. The search allows one vacancy, within 5.5 Å of the guest, and at most one host atom on a wrong site, so it leaves out clusters of vacancies. This is diffusion through the perfect lattice, while in a real film grain boundaries are often much faster.", "definitions": "The migration barrier is the highest saddle of the lowest path found on which the guest can travel without end, over the defect's lowest form. The pair has to travel as a whole, so the vacancy must also get round the guest, or leave it and come back. A binding energy is positive where the two attract. The activation energies are the highest saddle over the lone guest on its site, with and without the cost of making the vacancy, and hold at low temperature while few guests are paired. But where a vacancy costs less than the binding energy, most guests on these sites are paired in equilibrium, so the one with equilibrium vacancies counts from the pair, and equals the migration barrier. Clusters aren't allowed for. A guest that prefers another sort of site has to pay that difference too. A removed host atom goes to a reservoir at either of two limits. Each is where the host meets that pure element (body-centred cubic Ta; N₂ gas) or, if that comes first, where the other element's vacancies cost nothing. Each method has its own limits, which are named as in r²SCAN. These are outer bounds, which ignore antisites, the host's other compounds and any that the guest would form. A relaxation volume is by how much the defect would swell the crystal at a fixed shape (which the bulk modulus also assumes), and directions are on the conventional cell's three axes.", "known_errors": "Against measurements, the main method's activation energies with equilibrium vacancies, taken at a pure element's chemical potential or midway between the two and not at these records' narrower limits, were 51% off on average (2.25 eV, and at worst 101% too high, for Mo in MoSi₂) for 10 cases in TiC, ZrC, NbC, NiAl, MoSi₂, TiSi₂, CoSi₂ and TiN, and 9 were too high. That misses our mark for the values. The other functionals erred alike. The cell's size and the search's limits explain a part. The rest, which wasn't tested, is probably that real samples are off stoichiometry, and diffuse by clusters of defects or along boundaries. So diffusion in a real film may be many decades faster. The barrier wasn't checked apart from the other terms. In tests, a final mesh 1.6 times as dense moved 9 barriers by 0.01 eV on average (0.4% of their size, and 0.03 eV at most), and 21 vacancies' formation energies by 0.03 eV on average (1.4% of their size, and 0.13 eV at most). Cells of twice the size moved 14 barriers by 0.09 eV on average (3.0% of their size, and 0.39 eV at most), and 12 vacancies' formation energies by 0.07 eV on average (2.3% of their size, and 0.29 eV at most). VASP in our DFT code's place moved 7 barriers by 0.01 eV on average (0.3% of their size, and 0.02 eV at most), and 4 vacancies' formation energies by 0.01 eV on average (0.3% of their size, and 0.02 eV at most). The search can miss a lower path or form. Of 53 routes that a test searched again, twice as hard and with other potentials, 4 ended with a saddle or a resting form over 0.1 eV lower, and 2 with one that much higher, by up to 23% of the barrier. Binding energies are less sure in proportion. The denser mesh moved 7 of them by 0.03 eV on average (9% of their size, and 0.06 eV at most), and the larger cells moved 10 by 0.04 eV (10%, and 0.14 eV at most).", "host": {"name": "Ta₂N", "structure": "ε-Fe₂N type, a hexagonal metal with half its octahedral holes filled", "space_group": "P-31m (162)", "r²SCAN lattice constants, Å": [5.29, 5.29, 4.931], "r²SCAN bulk modulus, GPa": 298, "supercell": "108 sites, at least 11.67 Å from their images", "formation energy, eV per atom": {"r²SCAN": -1.03, "PBEsol": -1.06, "RPBE": -0.78, "optB86b-vdW": -1.03}, "r²SCAN mean Bader charges, e": {"Ta": 0.93, "N": -1.86}, "r²SCAN chemical potentials, in eV from the pure elements'": {"Ta-rich": {"Ta": 0.0, "N": -3.09}, "N-rich": {"Ta": -1.54, "N": 0.0}}}, "values": {"migration barrier, eV": {"r²SCAN": 3.67, "PBEsol": 3.67, "RPBE": 3.46, "optB86b-vdW": 3.54}, "vacancy's formation energy, eV": {"against pure Ta": {"r²SCAN": 2.55, "PBEsol": 2.77, "RPBE": 2.24, "optB86b-vdW": 2.67}, "Ta-rich": {"r²SCAN": 2.55, "PBEsol": 2.77, "RPBE": 2.24, "optB86b-vdW": 2.67}, "N-rich": {"r²SCAN": 1.0, "PBEsol": 1.18, "RPBE": 1.06, "optB86b-vdW": 1.12}}, "activation energy with equilibrium vacancies, eV": {"Ta-rich": {"r²SCAN": 6.17, "PBEsol": 6.39, "RPBE": 5.67, "optB86b-vdW": 6.17}, "N-rich": {"r²SCAN": 4.63, "PBEsol": 4.81, "RPBE": 4.49, "optB86b-vdW": 4.62}}, "binding energy of the lowest pair, eV": {"r²SCAN": 0.04, "PBEsol": 0.04, "RPBE": 0.04, "optB86b-vdW": 0.04}, "activation energy at a fixed concentration of vacancies, eV": {"r²SCAN": 3.62, "PBEsol": 3.63, "RPBE": 3.43, "optB86b-vdW": 3.5}, "r²SCAN binding energy of a pair 5.26 Å apart, partly with the quicker settings, eV": 0.0, "directions": "That barrier is for travel in all three dimensions.", "agreement": "r²SCAN, PBEsol, RPBE and optB86b-vdW put the migration barrier from 3.46 to 3.67 eV, a spread of 6% of r²SCAN's value."}, "rates": {"about": "Each is log₁₀ of a rate in s⁻¹, as ν exp(−E/kT) with that functional's energy. ν is 3.3 THz, the frequency in a sine-shaped well of the limiting hop's r²SCAN height, length and mass. That leaves out the entropy and the number of equivalent hops, which can add two or more decades, and an error of 0.1 eV is 0.75 decades at 400 °C.", "one pair's passages over the highest saddle": {"100 °C": {"r²SCAN": -37.0, "PBEsol": -37.0, "RPBE": -34.3, "optB86b-vdW": -35.3}, "400 °C": {"r²SCAN": -14.9, "PBEsol": -14.9, "RPBE": -13.4, "optB86b-vdW": -14.0}, "800 °C": {"r²SCAN": -4.7, "PBEsol": -4.7, "RPBE": -3.8, "optB86b-vdW": -4.1}}}, "the lowest form, in r²SCAN": {"form": "The guest is on a site of Ta, 0.02 Å from its centre. Empty site: Ta (5.3 Å from the guest).", "guest's nearest atoms' distances, Å": {"N": [2.21, 2.21, 2.24]}, "guest's Bader charge, e": 1.44, "guest's Bader volume, Å³": 13.0, "guest's moment, μB": 0.0, "relaxation volume, Å³": -0.8, "atoms around the guest (x y z from it, Å)": "N -0.90 -1.56 -1.29; N -0.90 1.56 -1.29; N 1.85 0.00 1.26; Ta -1.75 0.00 2.46; Ta 0.92 -1.53 2.44; Ta 0.92 1.53 2.44; Ta -1.80 0.00 -2.49; Ta -2.68 -1.51 0.00; Ta -2.68 1.51 0.00; Ta 0.01 -3.08 -0.04; Ta 0.01 3.08 -0.04; Ta 0.88 1.55 -2.53; Ta 0.88 -1.55 -2.53; Ta 2.69 -1.55 0.03; Ta 2.69 1.55 0.03"}, "the highest saddle, in r²SCAN": {"on a hop in which": "an atom of Ta moves 2.98 Å", "that atom's nearest atoms' distances, Å": {"N": [2.01, 2.53, 2.6], "Ta": [2.59]}, "guest's nearest atoms' distances, Å": {"N": [2.16, 2.23, 2.25]}, "guest's Bader charge, e": 1.48, "guest's Bader volume, Å³": 13.3, "guest's moment, μB": 0.0, "relaxation volume, Å³": 2.5, "atoms around the guest (x y z from it, Å)": "N 1.82 0.12 1.15; N -0.93 -1.48 -1.38; N -0.90 1.60 -1.31; Ta 0.89 1.57 2.37; Ta -1.77 0.01 2.42; Ta 2.59 -1.49 -0.01; Ta -2.68 -1.47 -0.08; Ta -2.66 1.59 -0.04; Ta -1.78 0.06 -2.55; Ta 0.86 -1.48 -2.61; Ta 0.00 3.12 -0.07; Ta 2.68 1.63 -0.06; Ta 0.88 1.60 -2.56; Ta -0.11 -3.13 -0.32"}, "path": {"about": "Energies here are r²SCAN's with the quicker settings, over form A, which is the lowest with the final ones. These hops can be repeated without end, and each round advances the guest by 4.93 Å along [0 0 1] on average.", "forms": {"A": {"energy, eV": 0.0, "form": "The guest is on a site of Ta, 0.02 Å from its centre. Empty site: Ta (5.3 Å from the guest)."}, "B": {"energy, eV": 0.04, "form": "The guest is on a site of Ta, 0.03 Å from its centre. Empty site: Ta (5.2 Å from the guest)."}, "C": {"energy, eV": 0.15, "form": "The guest is on a site of Ta, 0.06 Å from its centre. Empty site: Ta (3.0 Å from the guest)."}, "D": {"energy, eV": 0.05, "form": "The guest is on a site of Ta, 0.1 Å from its centre. Empty site: Ta (3.0 Å from the guest)."}, "E": {"energy, eV": 0.04, "form": "The guest is on a site of Ta, 0.01 Å from its centre. Empty site: Ta (5.3 Å from the guest)."}, "F": {"energy, eV": 0.02, "form": "The guest is on a site of Ta, 0.11 Å from its centre. Empty site: Ta (2.9 Å from the guest)."}, "G": {"energy, eV": 1.09, "form": "The guest is on a site of Ta, 0.08 Å from its centre. Empty or shared sites: Ta (3.0 Å from the guest), N (3.7 Å from the guest). An atom of N (3.6 Å from the guest) lies off the sites, 2.09 Å from an atom of Ta."}, "H": {"energy, eV": 1.29, "form": "The guest is on a site of Ta, 0.06 Å from its centre. Empty or shared sites: Ta (3.0 Å from the guest), N (3.7 Å from the guest). An atom of N (3.7 Å from the guest) lies off the sites, 2.12 Å from an atom of Ta."}, "I": {"energy, eV": 0.05, "form": "The guest is on a site of Ta, 0.06 Å from its centre. Empty site: Ta (3.0 Å from the guest)."}}, "hops": [{"from": "A", "to": "B", "in which": "an atom of Ta moves 2.83 Å", "top, eV": 3.2}, {"from": "B", "to": "C", "in which": "an atom of Ta moves 2.82 Å", "top, eV": 3.3}, {"from": "C", "to": "D", "in which": "the guest moves 2.92 Å", "top, eV": 3.11}, {"from": "D", "to": "E", "in which": "an atom of Ta moves 2.83 Å", "top, eV": null, "note": "Its top wasn't converged in DFT, but was judged to lie below the highest."}, {"from": "E", "to": "F", "in which": "an atom of Ta moves 2.98 Å", "top, eV": 3.65}, {"from": "F", "to": "F", "in which": "the guest moves 2.8 Å", "top, eV": null, "note": "Its top wasn't converged in DFT, but was judged to lie below the highest."}, {"from": "F", "to": "E", "in which": "an atom of Ta moves 2.98 Å", "top, eV": 3.65}, {"from": "E", "to": "D", "in which": "an atom of Ta moves 2.83 Å", "top, eV": null, "note": "Its top wasn't converged in DFT, but was judged to lie below the highest."}, {"from": "D", "to": "G", "in which": "an atom of N moves 2.39 Å", "top, eV": 3.25}, {"from": "G", "to": "H", "in which": "an atom of Ta moves 2.76 Å", "top, eV": 3.42}, {"from": "H", "to": "I", "in which": "an atom of N moves 2.36 Å", "top, eV": 3.39}, {"from": "I", "to": "I", "in which": "the guest moves 2.95 Å", "top, eV": null, "note": "Its top wasn't converged in DFT, but was judged to lie below the highest."}, {"from": "I", "to": "H", "in which": "an atom of N moves 2.36 Å", "top, eV": 3.39}, {"from": "H", "to": "G", "in which": "an atom of Ta moves 2.76 Å", "top, eV": 3.42}, {"from": "G", "to": "D", "in which": "an atom of N moves 2.39 Å", "top, eV": 3.25}, {"from": "D", "to": "C", "in which": "the guest moves 2.92 Å", "top, eV": 3.11}, {"from": "C", "to": "B", "in which": "an atom of Ta moves 2.82 Å", "top, eV": 3.3}, {"from": "B", "to": "A", "in which": "an atom of Ta moves 2.83 Å", "top, eV": 3.2}]}, "run_times": ["r²SCAN relaxation of the perfect supercell, in our DFT code (108 atoms): 62 s on 16 vCPUs (AMD EPYC).", "r²SCAN single points at the full cutoff, on the fine mesh with a search for lower electronic states, and on the coarse mesh, in our DFT code, 2 runs (107 to 108 atoms): 356 to 373 s each on 32 vCPUs (AMD EPYC).", "single points in PBEsol, RPBE, optB86b-vdW, in our DFT code, 2 runs (107 to 108 atoms): 112 to 140 s each on 8 vCPUs (AMD EPYC).", "relaxations of a reference crystal or molecule in each functional, in our DFT code, 8 runs (1 to 9 atoms): 5 to 60 s each on 8 vCPUs (AMD EPYC).", "a search for forms and paths with the learned potential PET-OMat-S 1.0, which only proposes structures (107 atoms): 978 s on 8 vCPUs (AMD EPYC).", "a stretch of the search for the lowest path, which is many r²SCAN relaxations and elastic bands, in our DFT code, 2 runs (107 atoms): 341 to 395 s each on one H100.", "a search for forms and paths with the learned potential PET-MAD-S 1.6, which only proposes structures (107 atoms): 1,544 s on 8 vCPUs (Intel Xeon).", "r²SCAN single points at the full cutoff, on the fine mesh with a search for lower electronic states, and on the coarse mesh, in our DFT code, 8 runs (107 to 108 atoms): 34 to 45 s each on one H100.", "single points in PBEsol, RPBE, optB86b-vdW, in our DFT code, 2 runs (107 to 108 atoms): 10 to 39 s each on one H100.", "a search for single sites' forms with the learned potential PET-OMat-S 1.0, which only proposes structures, 2 runs (107 to 108 atoms): 44 to 506 s each on 4 vCPUs (AMD EPYC, Intel Xeon).", "r²SCAN relaxations of one site, in our DFT code, 2 runs (107 to 108 atoms): 98 to 264 s each on 8 vCPUs (AMD EPYC, AMD EPYC 9755)."]}